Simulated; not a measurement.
{"formula": "Pt2Cu3Zn8", "space_group": "C2/m", "property": "relaxed structure and formation energy", "method": {"name": "r²SCAN", "program": "dft", "known_error": "On alloys and other crystals with few anions or none in our tests, it missed measured formation enthalpies by 0.05 eV per atom and volumes by 1.5% on average. Its competing phases and elements may have used any of our builds. Put on one zero, their energies agreed within 0.13 meV per atom in nine of ten, but about one magnetic run in fifty ended in another state."}, "notes": ["A learned potential took the relaxation's first steps, and DFT finished it. No distortion of lower symmetry was looked for, except any that an order of spins or orbitals brings, so the crystal may be unstable against one.", "The values with spin–orbit coupling rest on a further run, with no atom moved. All the others leave it out.", "The hull is built from a list of measured and predicted phases of these elements, in the same method. Most of those were relaxed by a learned potential and then loosely by DFT, which in a few left the potential's cell as it was.", "In our tests the cohesive energies of 22 transition metals missed by 0.4 eV per atom on average, and a compound carries its elements' errors in proportion.", "The states at the Fermi level are averaged over about 0.1 eV.", "A label such as Cu1 counts that element's sites, in the structure's order.", "The formation energy is relative to fcc Pt, fcc Cu and hcp Zn.", "Our list of phases has no other structure of this formula, so none was compared."], "structure": {"cell": {"a": 11.008, "b": 7.072, "c": 4.982, "beta": 98.66}, "sites": [["Pt", "4i", 0.207, 0, 0.8117], ["Cu", "2a", 0, 0, 0], ["Cu", "4h", 0, 0.1696, 0.5], ["Zn", "4i", 0.1944, 0, 0.3159], ["Zn", "4i", 0.4094, 0, 0.6158], ["Zn", "8j", 0.113, 0.3141, 0.9223]], "relaxed_in": "r²SCAN", "before_relaxation": {"source": "a calculated one from the Alexandria database", "space_group": "C2/m", "cell": {"a": 11.136, "b": 7.22, "c": 5.05, "beta": 98.64}, "sites": [["Pt", "4i", 0.2066, 0, 0.8132], ["Cu", "2a", 0, 0, 0], ["Cu", "4h", 0, 0.1696, 0.5], ["Zn", "4i", 0.1946, 0, 0.3178], ["Zn", "4i", 0.4096, 0, 0.6185], ["Zn", "8j", 0.1146, 0.3128, 0.9224]]}}, "values": {"formation_energy_eV_per_atom": -0.199, "energy_above_hull_meV_per_atom": 109, "cohesive_energy_eV_per_atom": 2.88, "band_gap_eV": 0.0, "states_at_fermi_level_per_eV_per_atom": 0.29, "unenhanced_sommerfeld_coefficient_mJ_per_K2_per_mol_of_atoms": 0.69, "density_g_per_cm3": 9.56, "volume_Å3_per_atom": 14.75, "magnetic_order": "none", "formation_energy_with_spin_orbit_eV_per_atom": -0.192, "band_gap_with_spin_orbit_eV": 0.0, "states_at_fermi_level_with_spin_orbit_per_eV_per_atom": 0.29, "dimensions_of_bonding": 3, "is_polar": false, "nearest_neighbours_Å": {"Cu–Cu": 2.4, "Pt–Zn": 2.45, "Zn–Zn": 2.45, "Cu–Zn": 2.46}, "neighbours": {"Pt": "7 Zn at 2.45 to 2.57 Å and 3 Cu (1 at 2.59 and 2 at 2.82 Å)", "Cu1": "6 Zn (2 at 2.46 and 4 at 2.60 Å), 2 Pt at 2.59 Å and 4 Cu at 2.76 Å", "Cu2": "3 Cu (1 at 2.40 and 2 at 2.76 Å), 6 Zn (2 at 2.50, 2 at 2.64 and 2 at 2.73 Å) and 2 Pt at 2.82 Å", "Zn1": "2 Pt at 2.45 and 2.54 Å, 3 Cu (1 at 2.46 and 2 at 2.73 Å) and 5 Zn (1 at 2.60, 2 at 2.90 and 2 at 3.01 Å)", "Zn2": "8 Zn at 2.45 to 2.96 Å, 1 Pt at 2.56 Å and 2 Cu at 2.64 Å", "Zn3": "2 Cu at 2.50 and 2.60 Å, 2 Pt at 2.55 and 2.57 Å and 8 Zn at 2.63 to 3.13 Å"}, "lowest_mixture_of_other_formulas": [{"formula": "PtZn3", "space_group": "I4/mmm", "share_of_atoms": 0.615, "formation_energy_eV_per_atom": -0.441, "structure_is_from": "the Materials Project"}, {"formula": "Cu3Zn", "space_group": "Pm-3m", "share_of_atoms": 0.227, "formation_energy_eV_per_atom": -0.076, "structure_is_by_analogy": true}, {"formula": "Cu5Zn8", "space_group": "I-43m", "share_of_atoms": 0.158, "formation_energy_eV_per_atom": -0.126, "structure_is_from": "the Materials Project"}], "energy_above_that_mixture_meV_per_atom": 109}, "notes_on_the_results": {"notes": ["No lower state came from starting with parallel spins."]}, "run_times": {"relaxation_and_ground_state": ["The learned potential PET-MAD, first guess at the structure, which DFT may not use (13 atoms): 11 s on 4 vCPUs (AMD EPYC).", "r²SCAN single point, 2 runs (13 atoms): 26 s (189 k-points, light settings) and 34 s (48 k-points, spin-polarised) on 4 vCPUs (Intel Xeon).", "r²SCAN single point, 3 runs (13 atoms): from 13 s (189 k-points, spin-polarised, light settings) to 22 s (480 k-points) on 16 vCPUs (Intel Xeon), summing to 51 s.", "r²SCAN relaxation, 2 runs (13 atoms): 14 s (216 k-points, 5 steps) and 41 s (480 k-points, 4 steps) on 16 vCPUs (Intel Xeon).", "r²SCAN single point with band energies (13 atoms, 252 k-points, bands at 326 k-points): 30 s on 16 vCPUs (Intel Xeon).", "r²SCAN single point with density of states (13 atoms, 105 k-points, 840-point k-mesh for the density of states): 22 s on 16 vCPUs (Intel Xeon).", "r²SCAN+SOC single point with density of states (13 atoms, 105 k-points, 840-point k-mesh for the density of states): 32 s on 16 vCPUs (AMD EPYC).", "Together these used 55 vCPU-minutes."]}}